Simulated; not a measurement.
{"formula": "V5Sb4", "space_group": "I4/m", "property": "phonon spectrum", "method": {"name": "harmonic phonons by finite displacements in r²SCAN", "program": "The DFT code for the forces and phonopy 4.13 for the interpolation, with our own scripts for the force constants and sums", "known_error": "In our tests on crystals that r²SCAN makes magnetic metals, the highest optical frequency at Γ, without any longitudinal shift, was typically 4% from the measured one and at worst 19% (12 crystals), but it gave a stable ferromagnet (hcp Co) a large imaginary mode in two programs."}, "notes": ["The force constants are from frozen waves at 4 distinct wavevectors, on a superlattice that is at least 7 Å across.", "The electrons are smeared by 0.15 eV, which weakens any anomaly that comes from the Fermi surface.", "On a superlattice under 10 Å across the displacements may be off by 5% or more, since it has few of the long waves on which they rest.", "The sums over the modes are given whether or not the crystal survives to each temperature, and leave out anharmonicity, thermal expansion, the electrons' part and the spins' part.", "The forces are those of its calculated ferrimagnetic order at 0 K.", "The k-points can move a metal's low modes far: in our tests a denser mesh raised one by half in one metal, and made a large imaginary one real in another.", "An instability that the Fermi surface causes between the calculated wavevectors could be missed, as could a weak one to a uniform strain.", "The Debye temperature is that of a Debye spectrum with the same mean frequency, and can lie far from the usual one, which rests on the sound waves.", "The dispersion's lines are in the reciprocal axes of the conventional cell, and run from Γ up to the wave that doubles the primitive cell. A point with * is interpolated, which is least sure for the lowest branches, and can make a real mode imaginary. On a superlattice under 10 Å across, a low mode with * can be off by half or more, as one was in our test of HfVGe.", "Wavevectors q are in the reciprocal axes of the conventional cell. After ≡ comes the shortest equivalent one.", "The values leave out spin–orbit coupling.", "The remaining notes are on the crystal's structure and ground state.", "r²SCAN can give a metal moments that are too large, or that the real one lacks, and can choose the wrong order.", "r²SCAN's large moments on V made several metals' volumes over 5% too large in our tests."], "caution": "The crystal's structure or ground state is in some doubt; see the notes after the results.", "values": {"has_imaginary_modes": false, "highest_frequency_cm-1": 282, "optical_frequencies_at_gamma_cm-1": [85, 88, 92, 92, 121, 122, 122, 130, 138, 139, 182, 196, 204, 204, 206, 206, 220, 223, 226, 226, 258, 269, 269, 280], "frequencies_at_zone_boundary_cm-1": {"q = (1/2, 1/2, 0)": [37, 42, 60, 79, 83, 98, 101, 113, 116, 119, 132, 134, 142, 181, 184, 190, 203, 206, 209, 223, 223, 224, 232, 257, 271, 278, 279], "q = (0, 0, 1) ≡ (1, 0, 0)": [59, 60, 88, 88, 89, 89, 91, 106, 117, 126, 126, 127, 144, 179, 179, 185, 204, 209, 209, 209, 222, 229, 229, 260, 278, 278, 282], "q = (1/2, 0, 1/2)": [86, 86, 87, 99, 115, 120, 122, 123, 126, 132, 135, 149, 151, 194, 199, 205, 215, 219, 223, 226, 232, 240, 241, 242, 261, 262, 280]}, "dispersion_cm-1": {"(ζ, 0, 0)": {"ζ = 0": [0, 0, 0, 85, 88, 92, 92, 121, 122, 122, 130, 138, 139, 182, 196, 204, 204, 206, 206, 220, 223, 226, 226, 258, 269, 269, 280], "ζ = 1/2*": [40, 44, 58, 78, 90, 91, 92, 114, 119, 127, 131, 132, 142, 178, 189, 191, 206, 206, 207, 216, 223, 227, 230, 257, 274, 276, 280], "ζ = 1": [59, 60, 88, 88, 89, 89, 91, 106, 117, 126, 126, 127, 144, 179, 179, 185, 204, 209, 209, 209, 222, 229, 229, 260, 278, 278, 282]}, "(ζ, ζ, 0)": {"ζ = 0": [0, 0, 0, 85, 88, 92, 92, 121, 122, 122, 130, 138, 139, 182, 196, 204, 204, 206, 206, 220, 223, 226, 226, 258, 269, 269, 280], "ζ = 1/4*": [21, 28, 48, 78, 88, 92, 95, 117, 120, 126, 130, 134, 141, 180, 192, 196, 203, 206, 207, 220, 223, 226, 230, 257, 270, 274, 280], "ζ = 1/2": [37, 42, 60, 79, 83, 98, 101, 113, 116, 119, 132, 134, 142, 181, 184, 190, 203, 206, 209, 223, 223, 224, 232, 257, 271, 278, 279]}, "(0, 0, ζ)": {"ζ = 0": [0, 0, 0, 85, 88, 92, 92, 121, 122, 122, 130, 138, 139, 182, 196, 204, 204, 206, 206, 220, 223, 226, 226, 258, 269, 269, 280], "ζ = 1/2*": [83, 87, 87, 100, 116, 120, 120, 128, 129, 131, 131, 149, 150, 193, 201, 201, 215, 223, 223, 227, 233, 238, 238, 243, 262, 262, 280], "ζ = 1": [59, 60, 88, 88, 89, 89, 91, 106, 117, 126, 126, 127, 144, 179, 179, 185, 204, 209, 209, 209, 222, 229, 229, 260, 278, 278, 282]}}, "density_of_states": {"bin_width_cm-1": 20, "percent_of_modes": [0, 1, 2, 3, 14, 9, 14, 5, 1, 8, 12, 16, 4, 10, 1]}, "mean_frequency_cm-1": 171, "mean_frequency_by_element_cm-1": {"V": 204, "Sb": 129}, "debye_temperature_of_the_mean_frequency_K": 327, "widest_gap_cm-1": 25, "branch_groups": [{"branches": 13, "range_cm-1": [0, 152], "kinetic_energy_percent": {"Sb": 76, "V": 24}}, {"branches": 14, "range_cm-1": [177, 282], "kinetic_energy_percent": {"V": 85, "Sb": 15}}], "zero_point_energy_meV_per_atom": 31.7, "vibrational_free_energy_meV_per_atom": {"50 K": 31, "100 K": 28, "200 K": 10, "298 K": -20, "600 K": -152, "1000 K": -386}, "vibrational_entropy_J_per_K_mol_atoms": {"50 K": 3.0, "100 K": 10.6, "200 K": 23.8, "298 K": 32.9, "600 K": 49.7, "1000 K": 62.3}, "isochoric_heat_capacity_J_per_K_mol_atoms": {"50 K": 6.7, "100 K": 15.5, "200 K": 21.8, "298 K": 23.4, "600 K": 24.5, "1000 K": 24.8}, "isochoric_specific_heat_at_298_K_J_per_g_K": 0.284, "mean_on_site_force_constant_N_per_m": {"V": 134, "Sb": 140}, "rms_displacement_along_one_axis_at_298_K_Å": {"V": 0.079, "Sb": 0.079}, "rms_displacement_along_one_axis_at_0_K_Å": {"V": 0.043, "Sb": 0.036}, "rms_displacement_by_axis_at_298_K_Å": {"V": {"c": 0.086, "perpendicular to c": 0.076}, "Sb": {"c": 0.077, "perpendicular to c": 0.079}}}, "structure": {"cell": {"a": 10.223, "c": 3.531}, "sites": [["V", "2a", 0, 0, 0], ["V", "8h", 0.31, 0.3916, 0], ["Sb", "8h", 0.0695, 0.2779, 0]], "relaxed_in": "r²SCAN", "starting_structure": "a calculated one from the Materials Project"}, "ground_state": {"method": "r²SCAN", "program": "dft", "energy_above_hull_meV_per_atom": 65, "magnetic_order": "ferrimagnetic"}, "notes_on_the_results": {"notes": ["The zone's boundary is listed only where a wave doubles the cell. The softest mode there has 66% of its kinetic energy on Sb and 34% on V, and moves the atoms mostly perpendicular to c.", "The remaining notes are on the crystal's structure and ground state.", "Against the structure on which the magnetic orders were first compared, the lowest one's relaxation strains the crystal by up to 2.4% and shifts atoms by up to 0.08 Å."]}, "run_times": {"this_property": ["r²SCAN single point, 41 runs (spin-polarised): from 14 s (9 atoms, 384 k-points) to 3.2 min (18 atoms, 192 k-points) on 16 vCPUs, summing to 70 min.", "phonopy, phonon spectrum and thermal properties from given force constants (9 atoms): 2 s on 4 vCPUs (Intel Xeon).", "phonopy, phonon density of states from given force constants (9 atoms): 1 s on 4 vCPUs (Intel Xeon).", "phonopy, phonon dispersion from given force constants (9 atoms): 2 s on 4 vCPUs (AMD EPYC).", "Together these used 19 vCPU-hours."]}}